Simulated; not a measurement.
{"formula": "BaCu2Si2O7", "space_group": "Pnma", "property": "surface energy and band edges", "of": {"face": "(1 0 0)", "termination": "O, with half a plane of Ba2Si4 at 0.68 Å, 2 O at 1.16 Å and 2 O at 1.82 Å beneath it as cut"}, "method": {"name": "r²SCAN on a slab, with HSE06 for the band edges that are marked so", "program": "dft", "known_error": "Magnets with a gap are untested, and on ten faces of other crystals ionisation energies were on average 0.8 eV too low in r²SCAN and 0.4 eV off in HSE06, and up to 1.7 and 1.1 too low."}, "notes": ["The slab was started in the crystal's magnetic order, and no other was tried at the face.", "The band edges are the crystal's own, and leave out the face's states in the gap.", "The moments are sizes, for each element's outermost atoms, however deep those lie. Each is within a sphere whose radius is about 0.4 of its atom's shortest bond, so a change in that bond at the face changes the value by that alone.", "The cut isn't flat, but goes round some atoms.", "The cut breaks 6.6 Ba–O (2.72 to 2.88 Å) and 4.4 Si–O (1.64 Å) bonds per nm², for the two new faces together.", "The slab's atoms weren't shaken in DFT, so any distortion that orders the orbitals at the face may have been missed. In our tests with a U on six faces whose ions have a choice of orbitals, shaking lowered two surface energies, by 12 and 23%.", "The slab is bare and stoichiometric. A learned potential (PET-OMat) chose its cut and starting positions, from which r²SCAN relaxed it, with its middle held. A reconstruction may have been missed.", "The remaining notes are on the crystal's structure and ground state.", "r²SCAN can choose the wrong magnetic order, or give one to a crystal that really has none."], "caution": "Some of these results are doubtful; see the notes after them.", "values": {"surface_energy_J_per_m2": 0.83, "ionisation_energy_eV": 5.66, "electron_affinity_eV": 3.85, "ionisation_energy_hse06_eV": 6.87, "electron_affinity_hse06_eV": 2.64, "gap_at_face_eV": 1.22, "filled_surface_states_above_valence_top_eV": 0.19, "empty_surface_states_below_conduction_bottom_eV": 0.4, "tensile_surface_stress_averaged_over_directions_N_per_m": 0.7, "outer_atoms_move_out_from_slab_middle_A": {"O": -1.64}, "moment_within_spheres_of_topmost_atoms_μB": {"Cu": 0.62}, "their_moment_within_spheres_in_the_crystal_μB": {"Cu": 0.65}}, "structure": {"cell": {"a": 6.854, "b": 13.147, "c": 6.939}, "sites": [["Ba", "4c", 0.0108, 0.25, 0.0393], ["Cu", "8d", 0.2241, 0.5037, 0.7882], ["Si", "8d", 0.0002, 0.634, 0.4774], ["O", "4c", 0.4044, 0.25, 0.9894], ["O", "8d", 0.0729, 0.1162, 0.7412], ["O", "8d", 0.1695, 0.1332, 0.3596], ["O", "8d", 0.1818, 0.5575, 0.5294]], "relaxed_in": "r²SCAN", "starting_structure": "a measured one from the Crystallography Open Database", "slab": {"atoms": 144, "thickness_A": 20.6, "surface_cell": {"a": 6.94, "b": 13.15, "gamma": 90.0}}}, "ground_state": {"method": "r²SCAN", "program": "dft", "energy_above_hull_meV_per_atom": 6, "magnetic_order": "antiferromagnetic"}, "notes_on_the_results": {"notes": ["Relaxing forms new Si–O bonds of 1.61 Å in place of severed ones.", "It moves O atoms by up to 3.0 Å, so the values are of a face that has rearranged, and may no longer end as it was cut.", "Another cut of this face, which the learned potential puts about as low or lower, wasn't calculated to the end or failed a check.", "The remaining notes are on the crystal's structure and ground state.", "Without a U, the gap in r²SCAN of a compound with moments on an open d shell can be several times too narrow."]}, "run_times": {"this_property": ["The learned potential PET-OMat, first guess at the structure, which DFT may not use (48 atoms): 11 s on 4 vCPUs (Intel Xeon).", "The learned potential PET-OMat, screening and relaxations of candidate slabs, 4 runs: from 4.4 min (at most 96 atoms, 1 face) to 19 min (at most 200 atoms, 7 faces) on 16 vCPUs (AMD EPYC), summing to 37 min.", "r²SCAN relaxation in a fixed cell, 10 runs (spin-polarised, cell with vacuum): from 2.3 min (96 atoms, 6 k-points, 6 steps) to 8.6 min (144 atoms, 8 k-points, 7 steps) on 16 vCPUs (AMD EPYC), summing to 51 min.", "r²SCAN single point, 19 runs (spin-polarised): from 23 s (96 atoms, 2 k-points, cell with vacuum) to 6.8 min (144 atoms, 15 k-points, cell with vacuum) on 16 vCPUs (AMD EPYC), summing to 41 min.", "r²SCAN single point with band energies, 6 runs (spin-polarised): from 29 s (48 atoms, 18 k-points, bands at 1 k-point) to 11 min (144 atoms, 15 k-points, bands at 14 k-points, cell with vacuum) on 16 vCPUs (AMD EPYC), summing to 48 min.", "HSE06 single point with band energies (48 atoms, 18 k-points, bands at 4 k-points, spin-polarised): 2.3 min on 32 vCPUs (AMD EPYC).", "HSE06 single point, 4 runs (96 atoms, spin-polarised, cell with vacuum): from 3.0 min (2 k-points) to 21 min (6 k-points) on 16 vCPUs (AMD EPYC), summing to 32 min.", "Together these used 57 vCPU-hours.", "These runs were for 5 cuts of its faces together."]}}